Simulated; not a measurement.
{"formula": "C2H15MgNO11S", "space_group": "P-1", "property": "electric field gradients and quadrupole couplings", "method": {"name": "r²SCAN+rVV10", "program": "dft", "known_error": "In our tests on 74 crystals, 83 quadrupole couplings of various elements lay typically 10% from the measured ones, and within 25% four times in five, though small ones can be far off."}, "notes": ["The gradients are for atoms at rest. Vzz is the tensor's principal value of largest size. A coupling is the size of eQVzz/h, for the isotope's tabulated quadrupole moment Q (Stone, IAEA, INDC(NDS)-0833, 2021). A site's number counts its element's sites in the structure's order.", "Our tests had no ²H, and no ¹⁴N in a molecule. Where water or a CH₃, NH₃ or NH₄ group turns, a measured coupling is an average, and can be far smaller.", "The remaining notes are on the crystal's structure and ground state.", "In a crystal of molecules, the gap in r²SCAN+rVV10 was typically 35 to 45% narrower than by G₀W₀ in our tests."], "caution": "Some of these results are doubtful; see the notes after them.", "structure": {"cell": {"a": 5.967, "b": 6.666, "c": 12.956, "alpha": 85.16, "beta": 83.12, "gamma": 83.23}, "sites": [["N", "2i", 0.101, 0.4991, 0.1563], ["H", "2i", 0.06, 0.1391, 0.4101], ["H", "2i", 0.0651, 0.032, 0.7906], ["H", "2i", 0.1408, 0.4489, 0.0824], ["H", "2i", 0.1611, 0.6363, 0.1586], ["H", "2i", 0.1903, 0.0133, 0.1789], ["H", "2i", 0.1914, 0.754, 0.6028], ["H", "2i", 0.1901, 0.4303, 0.739], ["H", "2i", 0.1864, 0.3955, 0.205], ["H", "2i", 0.2022, 0.6366, 0.814], ["H", "2i", 0.2569, 0.7411, 0.3716], ["H", "2i", 0.2845, 0.2341, 0.6049], ["H", "2i", 0.3392, 0.5133, 0.3545], ["H", "2i", 0.399, 0.7839, 0.0192], ["H", "2i", 0.4006, 0.3021, 0.4949], ["H", "2i", 0.4133, 0.8559, 0.8996], ["Mg", "1a", 0, 0, 0], ["Mg", "1g", 0, 0.5, 0.5], ["C", "2i", 0.1476, 0.4859, 0.8162], ["C", "2i", 0.2721, 0.3498, 0.896], ["O", "2i", 0.0406, 0.7348, 0.5855], ["O", "2i", 0.0633, 0.9561, 0.1543], ["O", "2i", 0.154, 0.2745, 0.975], ["O", "2i", 0.2034, 0.608, 0.3684], ["O", "2i", 0.2885, 0.3478, 0.5517], ["O", "2i", 0.2974, 0.0451, 0.7023], ["O", "2i", 0.3062, 0.8367, 0.9618], ["O", "2i", 0.3222, 0.977, 0.3882], ["O", "2i", 0.3915, 0.1487, 0.2162], ["O", "2i", 0.4826, 0.3269, 0.879], ["O", "2i", 0.4699, 0.7284, 0.636], ["S", "2i", 0.4859, 0.0866, 0.3168]], "relaxed_in": "r²SCAN+rVV10", "starting_structure": "a measured one from the Crystallography Open Database"}, "values": {"sites": {"N": {"Vzz_1e21_V_per_m2": 2.02, "asymmetry": 0.09, "Vzz_axis": "towards a neighbouring C", "isotope": "14N", "quadrupole_coupling_size_MHz": 0.999, "highest_NQR_line_MHz": 0.773}, "H1": {"Vzz_1e21_V_per_m2": 3.61, "asymmetry": 0.12, "isotope": "2H", "quadrupole_coupling_size_MHz": 0.25, "highest_NQR_line_MHz": 0.195}, "H2": {"Vzz_1e21_V_per_m2": 3.26, "asymmetry": 0.12, "isotope": "2H", "quadrupole_coupling_size_MHz": 0.225, "highest_NQR_line_MHz": 0.176}, "H3": {"Vzz_1e21_V_per_m2": 2.79, "asymmetry": 0.04, "isotope": "2H", "quadrupole_coupling_size_MHz": 0.193, "highest_NQR_line_MHz": 0.147}, "H4": {"Vzz_1e21_V_per_m2": 3.01, "asymmetry": 0.02, "isotope": "2H", "quadrupole_coupling_size_MHz": 0.208, "highest_NQR_line_MHz": 0.157}, "H5": {"Vzz_1e21_V_per_m2": 3.27, "asymmetry": 0.12, "isotope": "2H", "quadrupole_coupling_size_MHz": 0.226, "highest_NQR_line_MHz": 0.176}, "H6": {"Vzz_1e21_V_per_m2": 3.5, "asymmetry": 0.13, "isotope": "2H", "quadrupole_coupling_size_MHz": 0.242, "highest_NQR_line_MHz": 0.189}, "H7": {"Vzz_1e21_V_per_m2": 2.75, "asymmetry": 0.08, "isotope": "2H", "quadrupole_coupling_size_MHz": 0.19, "highest_NQR_line_MHz": 0.146}, "H8": {"Vzz_1e21_V_per_m2": 2.93, "asymmetry": 0.04, "isotope": "2H", "quadrupole_coupling_size_MHz": 0.202, "highest_NQR_line_MHz": 0.153}, "H9": {"Vzz_1e21_V_per_m2": 2.75, "asymmetry": 0.09, "isotope": "2H", "quadrupole_coupling_size_MHz": 0.19, "highest_NQR_line_MHz": 0.147}, "H10": {"Vzz_1e21_V_per_m2": 3.28, "asymmetry": 0.13, "isotope": "2H", "quadrupole_coupling_size_MHz": 0.227, "highest_NQR_line_MHz": 0.177}, "H11": {"Vzz_1e21_V_per_m2": 3.33, "asymmetry": 0.14, "isotope": "2H", "quadrupole_coupling_size_MHz": 0.23, "highest_NQR_line_MHz": 0.181}, "H12": {"Vzz_1e21_V_per_m2": 3.66, "asymmetry": 0.1, "isotope": "2H", "quadrupole_coupling_size_MHz": 0.253, "highest_NQR_line_MHz": 0.196}, "H13": {"Vzz_1e21_V_per_m2": 2.8, "asymmetry": 0.17, "isotope": "2H", "quadrupole_coupling_size_MHz": 0.193, "highest_NQR_line_MHz": 0.153}, "H14": {"Vzz_1e21_V_per_m2": 3.57, "asymmetry": 0.12, "isotope": "2H", "quadrupole_coupling_size_MHz": 0.246, "highest_NQR_line_MHz": 0.192}, "H15": {"Vzz_1e21_V_per_m2": 3.57, "asymmetry": 0.14, "isotope": "2H", "quadrupole_coupling_size_MHz": 0.247, "highest_NQR_line_MHz": 0.194}, "Mg1": {"Vzz_1e21_V_per_m2": 1.23, "asymmetry": 0.68, "isotope": "25Mg", "quadrupole_coupling_size_MHz": 5.94, "highest_NQR_line_MHz": 1.66}, "Mg2": {"Vzz_1e21_V_per_m2": 0.52, "asymmetry": 0.16, "isotope": "25Mg", "quadrupole_coupling_size_MHz": 2.52, "highest_NQR_line_MHz": 0.752}, "C1": {"Vzz_1e21_V_per_m2": 3.74, "asymmetry": 0.18}, "C2": {"Vzz_1e21_V_per_m2": 3.96, "asymmetry": 0.28}, "O1": {"Vzz_1e21_V_per_m2": -13.6, "asymmetry": 0.8, "isotope": "17O", "quadrupole_coupling_size_MHz": 8.43, "highest_NQR_line_MHz": 2.31}, "O2": {"Vzz_1e21_V_per_m2": -12.6, "asymmetry": 0.8, "isotope": "17O", "quadrupole_coupling_size_MHz": 7.77, "highest_NQR_line_MHz": 2.12}, "O3": {"Vzz_1e21_V_per_m2": -13.9, "asymmetry": 0.58, "isotope": "17O", "quadrupole_coupling_size_MHz": 8.58, "highest_NQR_line_MHz": 2.43}, "O4": {"Vzz_1e21_V_per_m2": -13.1, "asymmetry": 0.81, "isotope": "17O", "quadrupole_coupling_size_MHz": 8.12, "highest_NQR_line_MHz": 2.21}, "O5": {"Vzz_1e21_V_per_m2": -13.2, "asymmetry": 0.78, "isotope": "17O", "quadrupole_coupling_size_MHz": 8.2, "highest_NQR_line_MHz": 2.25}, "O6": {"Vzz_1e21_V_per_m2": 13.5, "asymmetry": 0.19, "isotope": "17O", "quadrupole_coupling_size_MHz": 8.34, "highest_NQR_line_MHz": 2.48}, "O7": {"Vzz_1e21_V_per_m2": -13.3, "asymmetry": 0.74, "isotope": "17O", "quadrupole_coupling_size_MHz": 8.23, "highest_NQR_line_MHz": 2.27}, "O8": {"Vzz_1e21_V_per_m2": 13.3, "asymmetry": 0.1, "isotope": "17O", "quadrupole_coupling_size_MHz": 8.23, "highest_NQR_line_MHz": 2.46}, "O9": {"Vzz_1e21_V_per_m2": 13.3, "asymmetry": 0.06, "isotope": "17O", "quadrupole_coupling_size_MHz": 8.22, "highest_NQR_line_MHz": 2.46}, "O10": {"Vzz_1e21_V_per_m2": -12.5, "asymmetry": 0.43, "isotope": "17O", "quadrupole_coupling_size_MHz": 7.74, "highest_NQR_line_MHz": 2.24}, "O11": {"Vzz_1e21_V_per_m2": 13.3, "asymmetry": 0.08, "isotope": "17O", "quadrupole_coupling_size_MHz": 8.2, "highest_NQR_line_MHz": 2.46}, "S": {"Vzz_1e21_V_per_m2": -0.54, "asymmetry": 0.64, "isotope": "33S", "quadrupole_coupling_size_MHz": 0.911, "highest_NQR_line_MHz": 0.486}}}, "ground_state": {"method": "r²SCAN+rVV10", "program": "dft", "energy_above_hull_meV_per_atom": 35, "magnetic_order": "none"}, "notes_on_the_results": {"notes": ["By Löwdin's projections, N's p orbital along the axis of Vzz holds 1.27 electrons, and the two across it 1.41 each on average. These counts move charge from anions to cations, so they compare only between sites with like neighbours, and to about 0.03 electron. In our tests an imbalance of under 0.2 electron followed the gradient poorly.", "Where the asymmetry is near 1, Vzz's sign and axis say little.", "The remaining notes are on the crystal's structure and ground state.", "Its volume ends 5% smaller than in the measured structure from which it began. The calculation leaves out thermal and zero-point expansion."]}, "run_times": {"this_property": ["r²SCAN+rVV10 single point with electric field gradients (62 atoms, 96 k-points): 27 s on 16 vCPUs (AMD EPYC).", "r²SCAN+rVV10 single point (62 atoms, 96 k-points): 29 s on 16 vCPUs (AMD EPYC).", "Together these used 15 vCPU-minutes."]}}